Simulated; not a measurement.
{"formula": "V2Al3", "space_group": "P4/m", "property": "plasma frequency and Fermi velocity", "method": {"name": "r²SCAN", "program": "The DFT code and BoltzTraP2 26.3.1", "known_error": "In our tests on 28 metals, its plasma frequencies missed the measured ones by 13% in the median and were mostly too high, most of all in the magnets Fe and FeSn, at 1.7 and 2.6 times the measured."}, "notes": ["BoltzTraP2 interpolated the bands from 1425 irreducible k-points. The sums over the Fermi surface are at 300 K, without spin–orbit coupling. The plasma frequency is Drude's, unscreened. All electrons are taken to have one mean free path λ, which isn't calculated. Correlations that make electrons heavier are left out."], "values": {"plasma_frequency_eV": 3.49, "rms_fermi_velocity_1e5_m_per_s": 3.15, "resistivity_times_mean_free_path_1e-16_ohm_m2": 13.9, "lowest_plasma_frequency_eV": 3.23, "highest_plasma_frequency_eV": 3.96, "resistivity_times_mean_free_path_along_best_axis_1e-16_ohm_m2": 10.6, "resistivity_times_mean_free_path_along_worst_axis_1e-16_ohm_m2": 16.4}, "structure": {"cell": {"a": 6.038, "c": 3.908}, "sites": [["V", "4j", 0.199, 0.3831, 0], ["Al", "1a", 0, 0, 0], ["Al", "1d", 0.5, 0.5, 0.5], ["Al", "4k", 0.1017, 0.6887, 0.5]], "relaxed_in": "r²SCAN", "starting_structure": "a calculated one from the Open Quantum Materials Database"}, "ground_state": {"method": "r²SCAN", "program": "dft", "energy_above_hull_meV_per_atom": 82, "magnetic_order": "none"}, "notes_on_the_results": {"notes": ["The plasma frequency is 3.23 eV in the ab plane and 3.96 along c, with a root mean square of 3.49. On their own k-mesh, these sums have 0.67 states per eV and atom at the Fermi level.", "The resistivity times λ is 16.4 × 10⁻¹⁶ Ω m² in the ab plane and 10.6 along c, with a harmonic mean of 13.9.", "The remaining notes are on the crystal's structure and ground state.", "Another structure of this formula, one from Alexandria in space group C2/m, lies 14 meV per atom below the crystal."]}, "run_times": {"this_property": ["r²SCAN single point with band energies (10 atoms, 300 k-points, bands at 80 k-points): 13 s on 4 vCPUs (Intel Xeon).", "r²SCAN single point with band energies, 6 runs (10 atoms, 300 k-points): from 5 s (bands at 204 k-points) to 13 s (bands at 1,425 k-points) on 16 vCPUs, summing to 46 s.", "BoltzTraP2, band interpolation and Boltzmann transport, 4 runs (10 atoms): from 2 s (6 bands, 80 irreducible k-points) to 9 s (7 bands, 1,425 irreducible k-points) on 4 vCPUs (AMD EPYC), summing to 17 s.", "Together these used 14 vCPU-minutes."]}}